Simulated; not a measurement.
{"formula": "TlPt2S3", "space_group": "P-3m1", "property": "orbital make-up of the electronic states", "method": {"name": "r²SCAN, with Löwdin's projections of the states", "program": "our DFT code", "known_error": "In our tests on 61 crystals, our DFT code and VASP agreed within 0.05 eV on a centre and 1 point on a share nine times in ten, but another choice of orbitals often changes a share by 10 to 60% of itself, and typically moves a centre by 0.1 eV, or by 0.3 for an early metal's d and 0.7 for a metal's p."}, "notes": ["Our DFT code projects the states on free atoms' orbitals, made orthogonal by Löwdin's method, and our own script averages over energy, so counts and shares are approximate.", "A shell's centre is the mean energy of the middle 80% of its filled states, over all its element's atoms, and its marks are the means around their 10% and 90% points. Its count includes its share of the bonds, so a formally empty shell has one too.", "Energies are from the valence-band top, and states are counted down to −12 eV, or −17 for Tl 6s, Tl 6p and S 3p. A shell may have gaps between its marks, so its centre is a mean and needn't be a level. Weight in a distant band can pull a mark far out, and the centre too.", "The shares of the highest filled and the lowest empty state are means over any states that are degenerate with them. Those within 0.3 eV can differ, since a flatter band nearby can outweigh that state.", "The rest of the states lies in shells that aren't named, such as most elements' outer s, or in no orbital, as between the atoms. Most metals' empty p shells aren't projected on, so their neighbours' counts and shares take in part of that weight.", "These states are calculated without spin–orbit coupling, which would split Pt 5d and Tl 6p."], "caution": "The crystal's structure or ground state is in some doubt; see the notes after the results.", "values": {"filled_shells": {"Tl 6s": {"electrons_per_atom": 1.9, "centre_eV": -4.76, "lower_mark_eV": -6.8, "upper_mark_eV": -0.9}, "Tl 6p": {"electrons_per_atom": 1.0, "centre_eV": null, "lower_mark_eV": null, "upper_mark_eV": -1.1}, "Pt 5d": {"electrons_per_atom": 8.5, "centre_eV": -3.2, "lower_mark_eV": -5.9, "upper_mark_eV": -1.1}, "S 3p": {"electrons_per_atom": 4.4, "centre_eV": -3.6, "lower_mark_eV": -6.4, "upper_mark_eV": -0.8}}, "shares_within_0.3_eV_of_the_valence_band_top_percent": {"S 3p": 47, "Pt 5d": 34, "Tl 6s": 12, "Tl 6p": 2, "the rest": 5}, "shares_within_0.3_eV_of_the_conduction_band_bottom_percent": {"S 3p": 37, "Pt 5d": 32, "Tl 6p": 18, "Tl 6s": 2, "the rest": 11}, "shares_of_the_highest_filled_state_percent": {"S 3p": 52, "Pt 5d": 30, "Tl 6s": 14, "Tl 6p": 1, "the rest": 3}, "shares_of_the_lowest_empty_state_percent": {"S 3p": 35, "Pt 5d": 32, "Tl 6p": 20, "Tl 6s": 2, "the rest": 11}}, "structure": {"cell": {"a": 7.136, "c": 6.079}, "sites": [["Tl", "2d", "1/3", "2/3", 0.3736], ["Pt", "1a", 0, 0, 0], ["Pt", "3e", 0.5, 0, 0], ["S", "6i", 0.1698, 0.8302, 0.8075]], "relaxed_in": "r²SCAN", "starting_structure": "a calculated one from the Materials Project"}, "ground_state": {"method": "r²SCAN", "program": "our DFT code", "energy_above_hull_meV_per_atom": 0, "magnetic_order": "none"}, "notes_on_the_results": {"notes": ["Part of Tl 6p lies far down, among the s bands, which pull its lower mark down to −12.6 eV, and can pull its centre too, which comes out at −3.99 eV, so neither is given as a value.", "The remaining notes are on the crystal's structure and ground state.", "Without spin–orbit coupling, a narrow gap in r²SCAN of a compound of Sb, Te, Hg or Tl can be too wide as well as too narrow."]}, "run_times": {"this_property": ["Our DFT code, r²SCAN single point with density of states (12 atoms, 4×4×4 k-mesh, 9×9×9 k-mesh for the density of states): 14 s on 16 vCPUs (AMD EPYC)."]}}